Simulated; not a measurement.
{"formula": "Zn2Al3CrO8", "space_group": "R-3m", "property": "lattice thermal conductivity", "of": {"temperature_K": 300}, "method": {"name": "the phonons' Boltzmann equation with three-phonon, four-phonon and isotope scattering but none by spins, and wave-like tunnelling between branches, on forces from r²SCAN+U", "program": "The DFT code, phono3py 4.13 and FourPhonon 1.3, with our own scripts for the force constants", "known_error": "In our test of r²SCAN near 300 K on 44 crystals that are bonded in three dimensions, it lay typically 13% above single crystals' measured values and 50% above polycrystals', and one in ten was off by a factor of 2. None of those was a metal or a magnet, or held hydrogen."}, "notes": ["The conductivity is a mean over directions, for the perfect lattice as it is at 0 K, whether or not that survives to this temperature.", "The force constants were fitted to the forces in 46 randomly displaced supercells, with Born charges found by perturbation theory with PBEsol+U, on the crystal as relaxed in that, with a U of 2.8 eV on Cr.", "The strongest bonds set the cubic forces' share, which says little of a loosely held atom.", "The carriers' medians are weighted by the heat that each mode carries, and that of the free path needn't be the product of the other two. These medians follow whichever modes still carry the heat, so more scattering can raise them.", "Branches are counted from the lowest at each wavevector.", "The phonons' mesh has 729 wavevectors, and a listed mode's share of the heat is that of all its equivalent wavevectors together. The modes nearest Γ also stand for the longer waves that the mesh misses, so their shares, and those of the lowest frequencies, depend on the mesh.", "Tunnelling between branches is in the conductivity, and is left out of the shares of the heat and of the medians.", "The crystal is taken as perfectly ordered, and any mixing of its elements on one kind of site, as in a solid solution, would usually lower the conductivity, and greatly if their masses differ widely.", "An element's sites are numbered in the order in which the structure lists them.", "The heat capacity and the diffusivity too are the vibrations' alone.", "Wavevectors q are in the reciprocal axes of the conventional cell.", "The remaining notes are on the crystal's structure and ground state.", "In our tests on oxides, the gap in r²SCAN with a U missed measured ones by 0.5 eV on average, and was about as often too wide as too narrow.", "r²SCAN+U can choose the wrong magnetic order, or give one to a crystal that really has none."], "structure": {"cell": {"a": 5.728, "c": 14.258}, "sites": [["Zn", "6c", 0, 0, 0.3739], ["Al", "9d", 0.5, 0, 0.5], ["Cr", "3a", 0, 0, 0], ["O", "6c", 0, 0, 0.2362], ["O", "18h", 0.1505, 0.8495, 0.0917]], "relaxed_in": "r²SCAN+U (U = 1 eV on Cr)", "starting_structure": "a calculated one, made by putting other elements into a structure from the Materials Project or the Crystallography Open Database and relaxing it with the learned potential PET-OMat"}, "values": {"conductivity_W_per_m_K": 32, "conductivity_by_axis_W_per_m_K": {"a": 30, "b": 30, "c": 35}, "isotopically_pure_conductivity_W_per_m_K": 33, "conductivity_in_100_nm_grains_W_per_m_K": 15, "conductivity_by_axis_within_one_100_nm_grain_W_per_m_K": {"a": 14, "b": 14, "c": 15}, "frequency_below_which_heat_is_carried_in_100_nm_grains_cm-1": {"50%": 130, "90%": 326}, "percent_of_heat_by_the_lowest_three_branches_in_100_nm_grains": 63, "lattice_thermal_diffusivity_mm2_per_s": 11, "isochoric_heat_capacity_MJ_per_m3_K": 2.96, "heat_carriers": {"median_free_path_nm": 130, "median_speed_km_per_s": 4.4, "median_lifetime_ps": 27, "percent_of_heat_capacity_that_carries_half_the_heat": 0.83}, "frequency_below_which_heat_is_carried_cm-1": {"50%": 92, "90%": 270}, "percent_of_heat_by_frequency_cm-1": {"0 to 50": 13, "50 to 100": 42, "100 to 150": 25, "150 to 200": 3, "200 to 250": 4, "250 to 300": 7, "300 to 350": 2, "over 350": 4}, "percent_of_heat_by_branch": {"1": 27, "2": 32, "3": 23, "4": 1, "5": 0, "6": 0, "7 to 42": 17}, "modes_that_carry_the_most_heat": [{"branch": 3, "at": "q = (1/9, 0, 0)", "equivalent_wavevectors": 6, "frequency_cm-1": 64, "speed_km_per_s": 8.4, "lifetime_ps": 57, "percent_of_heat": 5.6}, {"branch": 1, "at": "q = (1/9, 0, 0)", "equivalent_wavevectors": 6, "frequency_cm-1": 32, "speed_km_per_s": 4.4, "lifetime_ps": 150, "percent_of_heat": 4.1}, {"branch": 2, "at": "q = (1/9, 0, 0)", "equivalent_wavevectors": 6, "frequency_cm-1": 36, "speed_km_per_s": 4.9, "lifetime_ps": 110, "percent_of_heat": 3.7}, {"branch": 3, "at": "q = (1/9, 0, 1/3)", "equivalent_wavevectors": 6, "frequency_cm-1": 93, "speed_km_per_s": 8.1, "lifetime_ps": 36, "percent_of_heat": 3.0}, {"branch": 2, "at": "q = (0, 1/9, 1/3)", "equivalent_wavevectors": 6, "frequency_cm-1": 56, "speed_km_per_s": 5.0, "lifetime_ps": 96, "percent_of_heat": 3.0}, {"branch": 2, "at": "q = (1/9, 0, 1/3)", "equivalent_wavevectors": 6, "frequency_cm-1": 56, "speed_km_per_s": 5.2, "lifetime_ps": 81, "percent_of_heat": 2.8}, {"branch": 3, "at": "q = (0, 1/9, 1/3)", "equivalent_wavevectors": 6, "frequency_cm-1": 86, "speed_km_per_s": 7.9, "lifetime_ps": 34, "percent_of_heat": 2.7}, {"branch": 3, "at": "q = (0, 0, 1/3)", "equivalent_wavevectors": 2, "frequency_cm-1": 71, "speed_km_per_s": 8.8, "lifetime_ps": 62, "percent_of_heat": 2.6}], "heat_capacity_weighted_anharmonic_linewidth_percent_of_frequency": 0.75, "cubic_forces_at_classical_thermal_displacements_percent_of_harmonic": 13, "four_phonon_percent_of_heat_carrying_phonons_scattering": 3, "tunnelling_percent_of_conductivity": 2}, "ground_state": {"method": "r²SCAN+U", "program": "dft", "energy_above_hull_meV_per_atom": 2, "magnetic_order": "antiferromagnetic"}, "notes_on_the_results": {"notes": ["The forces are those of the antiferromagnetic state that was calculated, at 0 K. Its spins then have less symmetry than the crystal, so the fit averages the force constants over their domains, and misses the harmonic forces by 0.6%. Heat that the spins carry is left out, and so is their scattering of phonons. That scattering would lower the lattice's part, above all where the spins are disordered. In our test at 300 K, MnF₂, MnO and MnTe, and NiO and Fe₂O₃ with a U, came out at 0.7 to 1.4 times their measured conductivities, but Cr₂O₃ at 3.4 times.", "The conductivity would be 3% higher without four-phonon scattering, and unchanged in the relaxation-time approximation.", "Our own correction for the longest sound waves, which phono3py's mesh samples poorly, gives 14% of the conductivity.", "The grains' walls are taken to scatter every phonon. The conductivity in grains includes 0.47 W/(m K) of tunnelling, which was calculated again with the walls' scattering added to the modes' widths. The values by axis within one grain include tunnelling.", "By the fitted force constants, the lowest optical mode at Γ is 188 cm⁻¹, moving the atoms mostly along c, with 94% of its kinetic energy on Zn; and the lowest mode of the waves that double the cell, at q = (1/2, 0, 1/2), is 118 cm⁻¹, moving the atoms mostly along c, with 41% of its kinetic energy on Zn, 27% on O (21% on O2), 18% on Al and 14% on Cr. A mode can be low because its atoms are heavy, so these shares needn't show which atom is held most loosely.", "A separate calculation of its harmonic spectrum, by frozen waves, found no imaginary mode at its own wavevectors."]}, "run_times": {"this_property": ["Drawing of randomly displaced supercells: 2 s on 4 vCPUs (AMD EPYC).", "r²SCAN+U single point, 50 runs (spin-polarised): from 18 s (84 atoms, 6 k-points) to 59 s (112 atoms, 2×2×2 k-mesh) on 16 vCPUs (AMD EPYC), summing to 28 min.", "PBEsol+U single point (28 atoms, 36 k-points, spin-polarised): 15 s on 4 vCPUs (AMD EPYC).", "PBEsol+U single point (28 atoms, 150 k-points, spin-polarised): 16 s on 16 vCPUs (AMD EPYC).", "PBEsol+U relaxation (28 atoms, 36 k-points, spin-polarised, 5 steps): 11 s on 16 vCPUs (AMD EPYC).", "PBEsol+U single point with band energies, 3 runs (28 atoms, 150 k-points, spin-polarised): from 11 s (bands at 10 k-points) to 25 s (bands at 97 k-points) on 16 vCPUs (AMD EPYC), summing to 57 s.", "PBEsol+U DFPT permittivity and Born charges with their ground state (28 atoms, 36 k-points, further k-points of its own for the field's response, spin-polarised): 28 s on 16 vCPUs (AMD EPYC).", "phono3py and FourPhonon, phonon Boltzmann transport with three-phonon scattering and randomly sampled four-phonon processes, after a fit of force constants to given forces (14 atoms, 729 three-phonon q-points): 6.3 min on 16 vCPUs (AMD EPYC).", "Together these used 9.6 vCPU-hours."]}}